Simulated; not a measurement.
{"formula": "NiPd6Ga", "space_group": "Cmmm", "property": "magnetic moments under pressure", "method": {"name": "r²SCAN, from cells of slightly less and more volume with the shape and atoms relaxed, at 0 K", "program": "dft", "known_error": "In our tests of r²SCAN on three strongly magnetic metals, the net moment's fall with pressure was within 12% of the measured one in two of them, but three times too small in YFe₂, and in 29 crystals whose d ln m/d ln V was 1 or more, another meta-GGA found no magnetic order in half, and typically differed by a factor of two in the rest."}, "notes": ["The remaining notes are on the crystal's structure and ground state.", "r²SCAN can give a metal moments that are too large, or that the real one lacks, and can choose the wrong order."], "values": {"log_moment_slope_with_log_volume": 0.79, "hydrostatic_bulk_modulus_GPa": 167}, "structure": {"cell": {"a": 7.383, "b": 7.796, "c": 4.024}, "sites": [["Ni", "2a", 0, 0, 0], ["Pd", "4e", 0.25, 0.25, 0], ["Pd", "4h", 0.2966, 0, 0.5], ["Pd", "4j", 0, 0.2044, 0.5], ["Ga", "2b", 0.5, 0, 0]], "relaxed_in": "r²SCAN", "starting_structure": "a calculated one from the Alexandria database"}, "ground_state": {"method": "r²SCAN", "program": "dft", "energy_above_hull_meV_per_atom": 44, "magnetic_order": "antiferromagnetic"}, "notes_on_the_results": {"notes": ["With 2% less and more volume (steps of 0.02 in ln V), and the shape and atoms relaxed, in the same magnetic order, the pressure changes by +3.53 and −3.16 GPa, which is a bulk modulus of 167 GPa. Each 1% of volume changes a by 0.33%, b by 0.27% and c by 0.41%.", "The integral of the spin density's size, which is 0.22 μB per atom, changes by −1.65% when squeezed and by +1.52% when stretched, so d ln m/d ln V is 0.79."]}, "run_times": {"this_property": ["r²SCAN relaxation in a fixed cell, 9 runs (16 atoms, 378 k-points, spin-polarised): from 58 s (2 steps) to 3.0 min (3 steps) on 16 vCPUs, summing to 17 min."]}}